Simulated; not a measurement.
{"formula": "MnAu6Sn", "space_group": "C2/m", "property": "Bader charges", "method": {"name": "r²SCAN, with Bader's analysis of the density", "program": "our DFT code", "known_error": "In our tests on over 100 crystals, our DFT code's and VASP's mean charges of an element differed by 0.01 e in the median, and by about 0.3 e at most, in perchlorates, where our DFT code's match a calculation with all the electrons."}, "notes": ["A Bader charge is not an oxidation state: in a salt it's usually smaller, and in an alloy it also counts how the atoms share the space.", "Our own script averages the atoms' charges, and gives any maximum of the density on a bond between two like atoms of a non-metal or metalloid to those atoms.", "Electrons between the atoms, as in an electride, count as an atom's unless the density has a maximum there.", "The values leave out spin–orbit coupling.", "The remaining notes are on the crystal's structure and ground state.", "A non-collinear magnetic order, of which none was calculated, may be lower.", "r²SCAN can give a metal moments that are too large, or that the real one lacks, and can choose the wrong order."], "values": {"mean_charges_e": {"Mn": 1.09, "Au": -0.32, "Sn": 0.83}, "mean_basin_volumes_Å3": {"Mn": 11.3, "Au": 19.2, "Sn": 17.1}}, "structure": {"cell": {"a": 9.391, "b": 4.113, "c": 8.25, "beta": 115.58}, "sites": [["Mn", "2a", 0, 0, 0], ["Au", "4i", 0.2408, 0, 0.363], ["Au", "4i", 0.2588, 0, 0.8842], ["Au", "4i", 0.5018, 0, 0.7572], ["Sn", "2c", 0, 0, 0.5]], "relaxed_in": "r²SCAN", "starting_structure": "a calculated one from the Alexandria database"}, "ground_state": {"method": "r²SCAN", "program": "our DFT code", "energy_above_hull_meV_per_atom": 47, "magnetic_order": "ferromagnetic"}, "run_times": {"this_property": ["Our DFT code, r²SCAN single point with Bader charges (8 atoms, 720 k-points, spin-polarised): 33 s on 16 vCPUs (AMD EPYC)."]}}